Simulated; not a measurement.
{"formula": "Ti3IrPtIn3", "space_group": "P-6", "property": "surface energy and work function", "of": {"face": "(1 0 -1 0)", "terminations": ["half a plane of TiIn, with In at 1.52 Å and Ir at 2.13 Å beneath it as cut", "half a plane of TiIn, with In at 1.51 Å and Pt at 2.17 Å beneath it as cut"]}, "method": {"name": "r²SCAN on a slab", "program": "dft", "known_error": "In our r²SCAN tests on four faces of Fe and Ni, work functions were 0.25 to 1.0 eV too low, and Fe's mean surface energy matched measurement; other magnets' are untested."}, "notes": ["The slab was started in the crystal's magnetic order, and no other was tried at the face.", "The surface stress is rough: in our test on one face of a metal, it went from 0.8 to 1.9 N/m with the mesh and the thickness.", "The moments are sizes, for each element's outermost atoms, however deep those lie. Each is within a sphere whose radius is about 0.4 of its atom's shortest bond, so a change in that bond at the face changes the value by that alone.", "The cut leaves half of one plane on each side, and a face that ends in a whole plane can have very different values.", "The cut breaks 17.9 Ti–In (3.03 to 3.06 Å), 9.0 In–In (3.02 to 3.04 Å), 4.5 Ti–Ir (2.67 Å), 4.5 Ti–Pt (2.75 Å), 2.2 Ir–In (2.89 Å) and 2.2 Pt–In (2.88 Å) bonds per nm², for the two new faces together.", "The slab's two sides differ, so its energy and stress are their means, and any pair of numbers is in the order of the terminations.", "The slab is bare and stoichiometric. A learned potential (PET-OMat) chose its cut and starting positions, from which r²SCAN relaxed it, with its middle held. A reconstruction may have been missed, and no other thickness was tried.", "The values leave out spin–orbit coupling."], "caution": "The crystal's structure or ground state is in some doubt; see the notes after the results.", "values": {"mean_surface_energy_J_per_m2": 1.5, "work_function_eV": [4.21, 4.16], "mean_tensile_surface_stress_averaged_over_directions_N_per_m": 1.7, "outer_atoms_move_out_from_slab_middle_A": [{"In": 0.04, "Ti": -0.33}, {"In": 0.08, "Ti": -0.34}], "moment_within_spheres_of_topmost_atoms_μB": [{"Ti": 0.45}, {"Ti": 0.7}], "their_moment_within_spheres_in_the_crystal_μB": [{"Ti": 0.37}, {"Ti": 0.37}]}, "structure": {"cell": {"a": 7.389, "c": 3.025}, "sites": [["Ti", "3j", 0.0744, 0.3245, 0], ["Ir", "1b", 0, 0, 0.5], ["Pt", "1d", "1/3", "2/3", 0.5], ["In", "3k", 0.4316, 0.3361, 0.5]], "relaxed_in": "r²SCAN", "starting_structure": "a calculated one from the Open Quantum Materials Database", "slab": {"atoms": 32, "thickness_A": 12.8, "surface_cell": {"a": 3.02, "b": 14.74, "gamma": 90.0}}}, "ground_state": {"method": "r²SCAN", "program": "dft", "energy_above_hull_meV_per_atom": 2, "magnetic_order": "ferrimagnetic", "kind_of_order_is_decided_in_this_method": false}, "notes_on_the_results": {"notes": ["Another cut of this face gives 1.43 J/m², as the mean of its two sides.", "The remaining notes are on the crystal's structure and ground state.", "DFT often gives a metal weak moments that the real one lacks, so this one's may not be real.", "In its magnetic order, a distortion strains the crystal by up to 0.3% and shifts atoms by up to 0.03 Å, which is averaged out in the structure that is given."]}, "run_times": {"this_property": ["The learned potential PET-OMat, first guess at the structure, which DFT may not use (8 atoms): 11 s on 4 vCPUs (AMD EPYC).", "The learned potential PET-OMat, screening and relaxations of candidate slabs, 3 runs (at most 96 atoms): from 50 s (1 face) to 2.9 min (10 faces) on 16 vCPUs (AMD EPYC), summing to 4.7 min.", "r²SCAN relaxation in a fixed cell, 6 runs (spin-polarised, cell with vacuum): from 1.7 min (16 atoms, 60 k-points, 6 steps) to 33 min (48 atoms, 24 k-points, 6 steps) on 16 vCPUs (Intel Xeon), summing to 62 min.", "r²SCAN single point, 12 runs (spin-polarised): from 59 s (8 atoms, 1,584 k-points) to 13 min (64 atoms, 40 k-points, cell with vacuum) on 16 vCPUs, summing to 56 min.", "Together these used 33 vCPU-hours.", "These runs were for 6 cuts of its faces together."]}}